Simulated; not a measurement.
{"formula": "C7H3N4I", "space_group": "P2_1", "property": "band gap", "method": {"name": "HSE06, without phonons or spin–orbit coupling, but for the values that name the coupling", "program": "dft", "known_error": ""}, "notes": ["The change that spin–orbit coupling makes to the gap is from HSE06 made self-consistent with it.", "Coordinates of k are in the reciprocal axes of the conventional cell."], "values": {"band_gap_eV": 3.44, "gap_type": "indirect", "valence_top_at": "zone-boundary point k = (0.5, 0, −0.5)", "conduction_bottom_at": "zone-boundary point k = (0, 0, 0.5)", "least_direct_gap_eV": 3.6, "least_direct_gap_at": "zone-boundary point k = (0.5, 0, −0.5)", "band_gap_with_spin_orbit_eV": 3.43, "least_direct_gap_with_spin_orbit_eV": 3.59}, "structure": {"cell": {"a": 4.292, "b": 6.9, "c": 13.168, "beta": 97.75}, "sites": [["C", "2a", 0.0119, 0, 0.271], ["C", "2a", 0.0267, 0.2507, 0.8596], ["C", "2a", 0.0865, 0.9267, 0.1771], ["C", "2a", 0.1728, 0.396, 0.6714], ["C", "2a", 0.2175, 0.1473, 0.8011], ["C", "2a", 0.3814, 0.9711, 0.8089], ["C", "2a", 0.3998, 0.8356, 0.8889], ["H", "2a", 0.0272, 0.6922, 0.0686], ["H", "2a", 0.1021, 0.1396, 0.2989], ["H", "2a", 0.2349, 0.0114, 0.1336], ["N", "2a", 0.2836, 0.2208, 0.7093], ["N", "2a", 0.4126, 0.7237, 0.9549], ["N", "2a", 0.4687, 0.449, 0.2745], ["N", "2a", 0.4769, 0.0972, 0.6651], ["I", "2a", 0.2983, 0.4913, 0.5334]], "relaxed_in": "r²SCAN+rVV10", "starting_structure": "a measured one from the Crystallography Open Database"}, "ground_state": {"method": "r²SCAN+rVV10", "program": "dft", "energy_above_hull_meV_per_atom": 418, "band_gap_eV": 2.76, "band_gap_with_spin_orbit_eV": 2.74, "magnetic_order": "none"}, "run_times": {"this_property": ["HSE06 single point with band energies, 2 runs (30 atoms): 18 s (18 k-points, bands at 3 k-points) and 30 s (30 k-points, bands at 8 k-points) on 16 vCPUs (AMD EPYC).", "HSE06+SOC single point with band energies (30 atoms, 18 k-points, bands at 3 k-points): 2.3 min on 32 vCPUs (Intel Xeon).", "Together these used 87 vCPU-minutes."]}}